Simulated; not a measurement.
{"film": "amorphous HfAl₂O₅", "guest": "Mo", "charge": "0", "method": "Plane-wave PAW DFT in our DFT code, at Γ, in fixed periodic cells with one added atom of the guest. Many starts were proposed by a learned potential, and r²SCAN found every structure here, with a cutoff of 330 eV, coarse grids and a held total spin. Energies are single points at those structures, with a free spin and the program's search for lower electronic states, in r²SCAN, r²SCAN+rVV10 and PBEsol at 570 eV, and in HSE06 and DD-PBE0 at 510 eV. (The cutoffs are smooth, and the program's warnings quote their upper ends, 10% higher.) Another method may prefer another site, spin or path than r²SCAN's. DD-PBE0 is PBE0 with 1/ε∞ of exact exchange, here 0.3. A full shell with a wide gap was tested for a magnetic state only in r²SCAN. There is no spin–orbit coupling, and no thermal or zero-point term. A cell's highest filled and lowest empty Kohn–Sham levels are given where they lie at the guest, shifted for its images, which can put them outside the gap.", "cells": "The film is modelled by 6 periodic cells, with no surface, which were chosen from 8 for a low energy and a wide gap. First the learned potential PET-MAD-S 1.6 quenched them from the melt at a median rate of about 70 K/ps, with springs to keep hot anions from pairing. r²SCAN, in an earlier build of our DFT code, then aged each by keeping whichever of over 100 local disturbances lowered it, and r²SCAN+rVV10 relaxed it to zero stress. This record uses 2 of them.", "check_against_measurements": "This film and charge haven't been checked. In the method's main check, which it missed, singly charged ions' barriers in SiO₂ and As₂Se₃ were about a quarter too low. Six looser comparisons were from 56% too low to 31% too high, and four disputed or doubtful measurements were missed by factors of 2 to 9.", "known_errors": "Cells' barriers scatter by a median 21% of their mean. A missed chain leaves a barrier too high, and a missed site too low. Searched twice as hard from another seed, 11 barriers under 2.8 eV moved by a mean of 7% (37% at worst). Higher ones are usually too high: 11 moved by a mean of 12% (39% at worst), mostly downwards. The RPA, at r²SCAN's structures, differed from 113 full shells' barriers by a mean of 4%, and VASP's r²SCAN from 14 barriers by 1%. In cells four times as large, 9 barriers at charge +1 moved by a mean of 1.4%, and 3 other saddles weren't found again. Real films have rarer and deeper traps, and other defects, than a few small cells do.", "film_alone": {"atoms_in_a_cell": {"Al": 28, "Hf": 14, "O": 70}, "density_g_per_cm3": 5.83, "r²SCAN_permittivity_at_Γ_as_a_median_of_three_cells": {"static": 13.56, "optical": 3.38}, "gap_at_Γ_eV": {"r²SCAN": 4.77, "r²SCAN+rVV10": 4.72, "PBEsol": 4.12, "HSE06": 5.89, "DD-PBE0": 7.15}}, "definitions": "A cell's barrier is the highest top on the lowest chain of hops found that takes the guest from its lowest site to a site at least 10 Å away, and counts from the lowest site. The search, in r²SCAN, pulled the guest from the low sites in many directions, ran elastic bands between some of them, converged the saddles that mattered, and relaxed to both sides of each. The other methods were run only at the first site and r²SCAN's one or two highest tops, so they can miss their own highest. It's that atom's own barrier, with no field and no other defect. The charge is the whole cell's, and the barrier has no correction for its images. The film's strain energy is that of its atoms as they stand, with the guest taken away, over the untouched film. Its lasting change compares the last site with the first, each emptied and relaxed. Two of the film's atoms count as bonded up to 0.33 Å over their covalent radii's sum, unless both are Si, Ge, B or P and they share two or more N, O or C neighbours. A bond is listed as broken or made only if their distance also changes by over 0.5 Å, and a metal's contacts with metals, Si or Ge aren't listed.", "this_charge's_mean_energy_over_the_stablest_at_mid-gap_eV": {"HSE06": 2.37}, "mean_barrier_eV": {"r²SCAN": 4.13, "r²SCAN+rVV10": 4.15, "PBEsol": 4.05, "HSE06": 4.1, "DD-PBE0": 4.07}, "methods_spread_percent_of_r²SCAN's": 2, "methods_agree_on_the_cells'_order": true, "rates": {"about": "log₁₀ of the rate a second of such a move, from each method's mean barrier, with an assumed prefactor of 10¹³ a second, no field, and the film and the charge unchanged. An error of 0.2 eV is 1.5 powers of ten at 400 °C.", "100 °C": {"r²SCAN": -42.8, "r²SCAN+rVV10": -43.1, "PBEsol": -41.7, "HSE06": -42.4, "DD-PBE0": -42.0, "r²SCAN's_slowest_and_fastest_cells": [-53.7, -31.8]}, "400 °C": {"r²SCAN": -17.9, "r²SCAN+rVV10": -18.1, "PBEsol": -17.3, "HSE06": -17.7, "DD-PBE0": -17.5, "r²SCAN's_slowest_and_fastest_cells": [-24.0, -11.8]}}, "by_cell": {"cell 1": {"search": "5 paths that a learned potential proposed, 393 pulls and 17 bands met 227 sites and 43 converged saddles, in 18,361 force calls, of which the last 4,291 gained little or nothing.", "barrier_eV": {"r²SCAN": 3.32, "r²SCAN+rVV10": 3.34, "PBEsol": 3.4, "HSE06": 3.44, "DD-PBE0": 3.46}, "r²SCAN": {"lowest_site": {"film's_bonds_changed": {"broken": {"Al–O": 5, "Hf–O": 4}, "made": {"Al–O": 2, "Hf–O": 7}}, "neighbours_Å": "O 2.09, O 2.13, O 2.17, O 2.17, O 2.29, O 2.31, Hf 2.67, Hf 2.67", "guest's_Bader_charge_e": 0.93, "cell's_moment_μB": 0, "highest_filled_level": {"over_the_film's_valence_edge_eV": 2.62, "share_on_the_guest": 0.46}, "film's_strain_energy_eV": 2.96, "atoms_within_3.6_Å_of_the_guest_xyz": "O 0.01 0.28 2.07; O -1.37 1.45 -0.76; O 1.50 0.61 -1.44; O -0.80 -1.76 -1.00; O 0.74 2.07 0.64; O 1.39 -1.83 0.27; Hf -2.48 -0.38 -0.91; Hf -1.32 1.85 1.41; Hf -0.95 -2.42 1.04; Al 1.70 1.27 2.05; Hf 1.06 2.59 -1.62; Al -0.16 -2.06 -2.64; O 3.08 0.24 1.50; Al 3.05 -1.41 0.75; O -2.85 -1.84 0.59"}, "highest_top": {"distance_from_the_lowest_site_Å": 5.0, "film's_bonds_changed_since_then": {"broken": {"Al–O": 6, "Hf–O": 5}, "made": {"Al–O": 2, "Hf–O": 5}}, "neighbours_Å": "O 2.05, O 2.06, O 2.07, Hf 2.52, O 2.72", "guest's_Bader_charge_e": 0.53, "cell's_moment_μB": 0.0, "guest's_Hirshfeld_moment_μB": 0.04, "highest_filled_level": {"over_the_film's_valence_edge_eV": 2.73, "share_on_the_guest": 0.51}, "lowest_empty_level": {"over_the_film's_valence_edge_eV": 3.87, "share_on_the_guest": 0.55}, "film's_strain_energy_eV": 3.7, "atoms_within_3.6_Å_of_the_guest_xyz": "O -0.96 -0.02 -1.82; O 1.41 -1.01 1.12; O -0.34 0.71 1.91; Hf -2.16 -1.22 -0.45; Al -1.94 1.25 1.18; Al 2.53 -0.70 -0.25; O -0.78 -2.53 -0.61; Hf 0.57 1.35 -2.39; O 2.31 0.31 -1.67; O -0.77 2.70 0.77; O -2.89 1.42 -0.36; Hf 0.36 -0.80 3.13; O -2.95 -0.62 1.38; O -0.89 -2.18 2.34; Al -2.44 1.02 -2.08; O 2.64 1.80 1.08; Hf 0.82 2.43 2.20; O 2.43 -2.14 -1.30"}, "hops": [{"top_eV": 2.86, "neighbours_at_the_top_Å": "O 2.03, O 2.08, O 2.23, O 2.27, Hf 2.49, O 2.53", "next_site_eV": 0.86, "neighbours_there_Å": "O 2.14, O 2.19, O 2.21, O 2.24, O 2.25, O 2.27, Hf 2.66, Hf 2.67, Hf 2.73", "guest_moves_Å": 2.0, "film's_largest_move_Å": 1.1, "lesser_sites_passed": 5}, {"top_eV": 3.28, "neighbours_at_the_top_Å": "O 1.94, O 2.23, O 2.25, O 2.33, Hf 2.57, Al 2.59, O 2.59, O 2.75", "next_site_eV": 1.34, "neighbours_there_Å": "O 2.18, O 2.19, O 2.25, O 2.26, O 2.29, O 2.42, Al 2.46, Hf 2.63, Hf 2.67", "guest_moves_Å": 2.9, "film's_largest_move_Å": 0.4, "lesser_sites_passed": 1}, {"top_eV": 3.32, "neighbours_at_the_top_Å": "O 2.05, O 2.06, O 2.07, Hf 2.52, O 2.72", "next_site_eV": 0.82, "neighbours_there_Å": "O 2.09, O 2.17, O 2.18, O 2.25, O 2.31, Al 2.62, Hf 2.73, Hf 3.09", "guest_moves_Å": 5.8, "film's_largest_move_Å": 1.8, "lesser_sites_passed": 7}, {"top_eV": 2.91, "neighbours_at_the_top_Å": "O 1.96, O 2.11, O 2.13, Hf 2.46, Al 2.49, Al 2.58", "next_site_eV": 0.06, "neighbours_there_Å": "O 2.20, O 2.23, O 2.26, O 2.42, O 2.42, O 2.42, Hf 2.60, Hf 2.64", "guest_moves_Å": 3.2, "film's_largest_move_Å": 2.0, "lesser_sites_passed": 6}, {"top_eV": 2.12, "top_is": "the highest point of a pull or a band, as no saddle converged", "neighbours_at_the_top_Å": "O 2.15, O 2.19, O 2.20, O 2.30, Al 2.59, O 2.79", "next_site_eV": 1.1, "neighbours_there_Å": "O 2.26, O 2.29, O 2.35, O 2.35, O 2.37, O 2.41, Al 2.66", "guest_moves_Å": 3.5, "film's_largest_move_Å": 1.0}, {"top_eV": 2.51, "neighbours_at_the_top_Å": "O 1.95, O 2.13, O 2.43, O 2.45, O 2.67, Al 2.78", "next_site_eV": 2.65, "neighbours_there_Å": "O 2.06, O 2.16, O 2.25, O 2.54, O 2.60, O 2.61, Al 3.02", "guest_moves_Å": 1.6, "film's_largest_move_Å": 0.8}], "film's_bonds_changed_at_the_end": {"broken": {"Al–O": 6, "Hf–O": 4}, "made": {"Al–O": 5, "Hf–O": 4}}, "lasting_change_in_the_film_eV": -0.74}}, "cell 2": {"search": "15 paths that a learned potential proposed, 1031 pulls and 29 bands met 520 sites and 91 converged saddles, in 43,247 force calls, of which the last 9,615 gained little or nothing. It had gone on from a lower site that was found after it first ended.", "barrier_eV": {"r²SCAN": 4.94, "r²SCAN+rVV10": 4.96, "PBEsol": 4.69, "HSE06": 4.75, "DD-PBE0": 4.68}, "r²SCAN": {"lowest_site": {"film's_bonds_changed": {"broken": {"Al–O": 9, "Hf–O": 8}, "made": {"Al–O": 13, "Hf–O": 5}}, "neighbours_Å": "O 2.05, O 2.17, O 2.18, O 2.22, Hf 2.72", "guest's_Bader_charge_e": 0.74, "cell's_moment_μB": 2.0, "guest's_Hirshfeld_moment_μB": 1.76, "highest_filled_level": {"over_the_film's_valence_edge_eV": 3.09, "share_on_the_guest": 0.43}, "lowest_empty_level": {"over_the_film's_valence_edge_eV": 4.35, "share_on_the_guest": 0.43}, "film's_strain_energy_eV": 2.75, "atoms_within_3.6_Å_of_the_guest_xyz": "O 0.04 -1.83 0.91; O -1.04 0.86 1.70; O -0.35 2.13 -0.34; O 0.29 -1.33 -1.76; Hf 2.42 0.34 1.19; Hf 1.64 -2.38 -0.37; O 1.17 -0.22 2.73; Hf -2.30 2.04 0.51; Al 1.23 2.90 -0.17; O -3.20 0.03 0.36; O 1.88 2.46 1.37; Al -0.68 2.68 -2.04; Hf 0.63 -0.21 -3.52; Al -1.02 -2.61 -2.23"}, "highest_top": {"distance_from_the_lowest_site_Å": 5.7, "film's_bonds_changed_since_then": {"broken": {"Al–O": 5, "Hf–O": 1}, "made": {"Al–O": 4, "Hf–O": 2}}, "neighbours_Å": "O 2.09, O 2.11, O 2.11, O 2.20", "guest's_Bader_charge_e": 0.96, "cell's_moment_μB": 2.0, "guest's_Hirshfeld_moment_μB": 2.02, "lowest_empty_level": {"over_the_film's_valence_edge_eV": 3.83, "share_on_the_guest": 0.5}, "film's_strain_energy_eV": 4.05, "atoms_within_3.6_Å_of_the_guest_xyz": "O 0.15 0.30 -2.06; O -1.04 -1.84 0.01; O 1.56 -1.39 0.31; O -0.47 -0.29 2.13; Hf -1.31 -1.22 -2.12; Al 0.74 0.99 2.56; Al 0.48 -2.70 0.74; O 1.60 1.94 1.38; O 2.87 0.33 -1.18; Hf -2.24 1.02 2.13; O -1.01 2.57 1.81; O -3.24 -0.44 -1.20; Hf 1.97 -0.40 -2.88; Al -2.59 -2.24 0.88; O -2.19 1.83 -2.09; Al 3.29 -1.33 -0.45; Hf -0.31 2.24 -2.78; Hf 0.34 3.51 0.64"}, "hops": [{"top_eV": 3.23, "top_is": "the highest point of a pull or a band, as no saddle converged", "neighbours_at_the_top_Å": "O 2.10, O 2.13, O 2.16, O 2.46, Hf 2.51, O 2.51", "next_site_eV": 2.51, "neighbours_there_Å": "O 2.11, O 2.21, O 2.26, O 2.27, O 2.33, Hf 2.61", "guest_moves_Å": 4.3, "film's_largest_move_Å": 1.6, "lesser_sites_passed": 4}, {"top_eV": 3.74, "neighbours_at_the_top_Å": "O 2.03, O 2.12, O 2.18, O 2.28, O 2.52, Hf 2.63, Hf 2.71", "next_site_eV": 2.73, "neighbours_there_Å": "O 2.03, O 2.15, O 2.16, O 2.20, O 2.46, Hf 2.67, Hf 2.75", "guest_moves_Å": 1.8, "film's_largest_move_Å": 1.3, "lesser_sites_passed": 4}, {"top_eV": 3.95, "neighbours_at_the_top_Å": "O 2.03, O 2.07, O 2.23, O 2.67, O 2.80", "next_site_eV": 2.67, "neighbours_there_Å": "O 2.11, O 2.13, O 2.16, O 2.22, O 2.38, Hf 2.55", "guest_moves_Å": 2.3, "film's_largest_move_Å": 1.3, "lesser_sites_passed": 3}, {"top_eV": 4.94, "neighbours_at_the_top_Å": "O 2.09, O 2.11, O 2.11, O 2.20", "next_site_eV": 3.51, "neighbours_there_Å": "O 2.08, O 2.10, O 2.14, O 2.14, O 2.31", "guest_moves_Å": 0.1, "film's_largest_move_Å": 0.8, "lesser_sites_passed": 5}, {"top_eV": 4.29, "top_is": "the highest point of a pull or a band, as no saddle converged", "neighbours_at_the_top_Å": "O 2.12, O 2.19, O 2.21, O 2.21, O 2.23, O 2.62", "next_site_eV": 3.36, "neighbours_there_Å": "O 2.13, O 2.13, O 2.13, O 2.22, O 2.24, O 2.25, Hf 2.64, Hf 2.75", "guest_moves_Å": 0.3, "film's_largest_move_Å": 1.0, "lesser_sites_passed": 2}, {"top_eV": 4.75, "neighbours_at_the_top_Å": "O 2.07, O 2.18, O 2.43, O 2.44, O 2.45, Al 2.56", "next_site_eV": 0.17, "neighbours_there_Å": "O 2.05, O 2.23, O 2.23, O 2.27, Hf 2.80", "guest_moves_Å": 6.9, "film's_largest_move_Å": 1.0, "lesser_sites_passed": 7}], "film's_bonds_changed_at_the_end": {"broken": {"Al–O": 5}, "made": {"Al–O": 2}}, "lasting_change_in_the_film_eV": 0.1}}}, "doubts": ["Some of these results are doubtful; see the notes after them."], "notes_on_the_results": {"doubts": ["At the highest top in cell 2, in r²SCAN, r²SCAN+rVV10, PBEsol, HSE06 and DD-PBE0, an electron lies in the film, away from the guest.", "At the highest top in cell 2, the program questions the state or energy in PBEsol (changed_orbitals).", "In the single step over the highest top in cell 2, one of the film's atoms moves 0.8 Å, and the guest only 0.3 Å. That may be what frees the guest, or a lower chain may avoid it."]}, "run_times": ["further relaxations at one charge, in r²SCAN at the searches' cutoff, in our DFT code, 2 runs (113 atoms): 1,205 to 2,975 s each on 16 vCPUs (AMD EPYC).", "a stretch of the search for hops, in r²SCAN at the searches' cutoff, in our DFT code, 5 runs (113 atoms): 6,030 to 19,985 s each on 16 vCPUs (AMD EPYC, Intel Xeon).", "searches for saddles and their ends with a learned potential, and not DFT, 6 runs (113 atoms): 433 to 750 s each on one shared H100.", "saddles from proposed paths, in r²SCAN at the searches' cutoff, in our DFT code (113 atoms): 4,437 s on 16 vCPUs (AMD EPYC).", "a stretch of the search for hops, in r²SCAN at the searches' cutoff, in our DFT code, 6 runs (113 atoms): 167 to 3,855 s each on one H100.", "single points in r²SCAN, with the search for lower states, in our DFT code, 9 runs (112 to 113 atoms): 204 to 2,632 s each on 8 vCPUs (AMD EPYC, AMD EPYC 9755, Intel Xeon).", "single points in r²SCAN, then r²SCAN+rVV10, then PBEsol, with the search for lower states, in our DFT code, 6 runs (113 atoms): 239 to 1,111 s each on 8 vCPUs (AMD EPYC, AMD EPYC 9755, Intel Xeon).", "single points in HSE06, then DD-PBE0, with the search for lower states, in our DFT code, 6 runs (113 atoms): 38 to 103 s each on one H100.", "relaxations of the film with the guest taken out, in r²SCAN at the searches' cutoff, in our DFT code, 3 runs (112 atoms): 199 to 514 s each on 4 vCPUs (AMD EPYC, AMD EPYC 9755).", "saddles from proposed paths, in r²SCAN at the searches' cutoff, in our DFT code, 2 runs (113 atoms): 268 to 351 s each on one H100."]}